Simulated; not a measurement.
{"formula": "NiPd6Pt2", "space_group": "C2/m", "property": "Bader charges", "method": {"name": "r²SCAN, with Bader's analysis of the density", "program": "our DFT code", "known_error": "In our tests on over 100 crystals, our DFT code's and VASP's mean charges of an element differed by 0.01 e in the median, and by about 0.3 e at most, in perchlorates, where our DFT code's match a calculation with all the electrons."}, "notes": ["A Bader charge is not an oxidation state: in a salt it's usually smaller, and in an alloy it also counts how the atoms share the space.", "Our own script averages the atoms' charges, and gives any maximum of the density on a bond between two like atoms of a non-metal or metalloid to those atoms.", "Electrons between the atoms, as in an electride, count as an atom's unless the density has a maximum there.", "The values leave out spin–orbit coupling.", "The remaining notes are on the crystal's structure and ground state.", "r²SCAN can give a metal moments that are too large, or that the real one lacks, and can choose the wrong order."], "structure": {"cell": {"a": 11.621, "b": 3.897, "c": 6.131, "beta": 108.1}, "sites": [["Ni", "2a", 0, 0, 0], ["Pd", "4i", 0.1097, 0, 0.6768], ["Pd", "4i", 0.2206, 0, 0.3317], ["Pd", "4i", 0.3375, 0, 0.9977], ["Pt", "4i", 0.446, 0, 0.6702]], "relaxed_in": "r²SCAN", "starting_structure": "a calculated one from the Alexandria database"}, "values": {"mean_charges_e": {"Ni": 0.52, "Pd": 0.0, "Pt": -0.26}, "mean_basin_volumes_Å3": {"Ni": 10.6, "Pd": 14.6, "Pt": 16.8}}, "ground_state": {"method": "r²SCAN", "program": "our DFT code", "energy_above_hull_meV_per_atom": 24, "magnetic_order": "ferromagnetic"}, "run_times": {"this_property": ["Our DFT code, r²SCAN single point with Bader charges (9 atoms, 720 k-points, spin-polarised): 43 s on 16 vCPUs (Intel Xeon)."]}}